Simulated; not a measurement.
{"formula": "Sc5CoNi2In2", "space_group": "P4/mbm", "property": "Bader charges", "method": {"name": "r²SCAN, with Bader's analysis of the density", "program": "our DFT code", "known_error": "In our tests on over 100 crystals, our DFT code's and VASP's mean charges of an element differed by 0.01 e in the median, and by about 0.3 e at most, in perchlorates, where our DFT code's match a calculation with all the electrons."}, "notes": ["Sites are numbered by element in the order of the structure's list, and are given only where an element's atoms differ by 0.05 e or more.", "A Bader charge is not an oxidation state: in a salt it's usually smaller, and in an alloy it also counts how the atoms share the space.", "Our own script averages the atoms' charges, and gives any maximum of the density on a bond between two like atoms of a non-metal or metalloid to those atoms.", "Electrons between the atoms, as in an electride, count as an atom's unless the density has a maximum there.", "The remaining notes are on the crystal's structure and ground state.", "r²SCAN puts the magnetic metals Cr, Fe and Co too low in energy beside many of their compounds, so one that has been made can seem unstable, most of all where that element is among its competing phases.", "r²SCAN can give a metal moments that are too large, or that the real one lacks, and can choose the wrong order."], "values": {"mean_charges_e": {"Sc": 1.39, "Co": -2.06, "Ni": -1.58, "In": -0.86}, "charges_of_unlike_sites_e": {"Sc1": 1.43, "Sc2": 1.38}, "mean_basin_volumes_Å3": {"Sc": 12.1, "Co": 26.2, "Ni": 21.1, "In": 29.0}}, "structure": {"cell": {"a": 10.801, "c": 3.205}, "sites": [["Sc", "2c", 0, 0.5, 0.5], ["Sc", "8j", 0.0641, 0.1953, 0.5], ["Co", "2a", 0, 0, 0], ["Ni", "4g", 0.3681, 0.8681, 0], ["In", "4g", 0.1764, 0.6764, 0]], "relaxed_in": "r²SCAN", "starting_structure": "a calculated one from the Alexandria database"}, "ground_state": {"method": "r²SCAN", "program": "our DFT code", "energy_above_hull_meV_per_atom": 90, "magnetic_order": "antiferromagnetic"}, "run_times": {"this_property": ["Our DFT code, r²SCAN single point with Bader charges (20 atoms, 256 k-points, spin-polarised): 2.0 min on 16 vCPUs (Intel Xeon)."]}}